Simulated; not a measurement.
{"formula": "NaY(BH4)4", "space_group": "C222_1", "property": "surface energy and band edges", "of": {"face": "(1 1 0)", "termination": "Na, with 3 H at 0.24 Å beneath it as cut"}, "method": {"name": "r²SCAN on a slab, with HSE06 for the band edges that are marked so", "program": "dft", "known_error": "In our tests on ten faces, ionisation energies were on average 0.4 eV off in HSE06 and 0.8 in r²SCAN, and up to 1.1 and 1.7 too low (MgO), and seven faces' affinities 0.3 and 0.4 eV off on average, and up to 0.9 and 1.2; the surface energy is untested."}, "notes": ["The slab is bare and stoichiometric. A learned potential (PET-OMat) chose its cut and starting positions, from which r²SCAN relaxed it, with its middle held. A reconstruction may have been missed.", "The remaining notes are on the crystal's structure and ground state.", "The gap in r²SCAN is typically 20 to 30% too narrow, by our tests."], "caution": "Some of these results are doubtful; see the notes after them.", "values": {"surface_energy_J_per_m2": 0.089, "ionisation_energy_eV": 8.1, "electron_affinity_eV": 1.7, "ionisation_energy_hse06_eV": 8.67, "electron_affinity_hse06_eV": 1.45, "gap_at_face_eV": 6.4, "tensile_surface_stress_averaged_over_directions_N_per_m": -0.1, "outer_atoms_move_out_from_slab_middle_A": {"Na": -0.88}}, "structure": {"cell": {"a": 8.561, "b": 12.145, "c": 9.133}, "sites": [["Na", "4a", 0.0645, 0, 0], ["Y", "4b", 0, 0.6547, 0.25], ["B", "8c", 0.0019, 0.2276, 0.9698], ["B", "8c", 0.2382, 0.4614, 0.7508], ["H", "8c", -0.0003, 0.1729, 0.4211], ["H", "8c", 0.0314, 0.3241, 0.9998], ["H", "8c", 0.102, 0.1976, 0.8807], ["H", "8c", 0.125, 0.2255, 0.5942], ["H", "8c", 0.1411, 0.4948, 0.8395], ["H", "8c", 0.1438, 0.0149, 0.7433], ["H", "8c", 0.1755, 0.466, 0.6291], ["H", "8c", 0.236, 0.1362, 0.2764]], "relaxed_in": "r²SCAN", "starting_structure": "a calculated one from the Materials Project", "slab": {"atoms": 132, "thickness_A": 21.0, "surface_cell": {"a": 7.43, "b": 9.13, "gamma": 90.0}}}, "ground_state": {"method": "r²SCAN", "program": "dft", "energy_above_hull_meV_per_atom": 14, "magnetic_order": "none"}, "notes_on_the_results": {"notes": ["Relaxing moves H atoms by up to 1.0 Å, so the values are of a face that has rearranged, and may no longer end as it was cut.", "Hydrogen atoms well under the face turn as it relaxes, so a thicker slab may have a lower surface energy, and a thinner slab gives 0.096 J/m².", "The face is weakly bound and r²SCAN lacks long-range dispersion forces, so its surface energy may be too low.", "The gap is wider than any in our tests, so the band edges may be off by more than in those.", "The cut breaks 2.9 Na–H (2.29 Å) bonds per nm², besides 8.8 Na–H (2.65 to 2.85 Å) contacts, for the two new faces together."]}, "run_times": {"this_property": ["The learned potential PET-OMat, first guess at the structure, which DFT may not use (44 atoms): 22 s on 4 vCPUs (AMD EPYC).", "The learned potential PET-OMat, screening and relaxations of candidate slabs, 7 runs: from 9 s (at most 128 atoms) to 23 min (at most 200 atoms, 8 faces) on 16 vCPUs (AMD EPYC), summing to 59 min.", "r²SCAN relaxation in a fixed cell, 8 runs (cell with vacuum): from 36 s (132 atoms, 4 k-points, 5 steps) to 97 s (220 atoms, 4 k-points, 8 steps) on 16 vCPUs (AMD EPYC), summing to 8.0 min.", "r²SCAN single point, 12 runs: from 10 s (44 atoms, 42 k-points) to 71 s (132 atoms, 6 k-points, cell with vacuum) on 16 vCPUs (AMD EPYC), summing to 6.9 min.", "r²SCAN single point, 3 runs (44 atoms): from 15 s to 26 s (both of those: 36 k-points) on 4 vCPUs (AMD EPYC), summing to 64 s.", "r²SCAN single point with band energies, 4 runs (cell with vacuum): from 43 s (132 atoms, 9 k-points, bands at 14 k-points) to 2.5 min (220 atoms, 6 k-points, bands at 14 k-points) on 16 vCPUs (AMD EPYC), summing to 5.6 min.", "r²SCAN single point with band energies, 2 runs (44 atoms, bands at 1 k-point): 16 s (16 k-points) and 17 s (3×3×3 k-mesh) on 4 vCPUs (AMD EPYC).", "HSE06 single point with band energies (44 atoms, 16 k-points, bands at 2 k-points): 20 s on 16 vCPUs (AMD EPYC).", "HSE06 single point, 2 runs (cell with vacuum): 43 s (88 atoms, 4 k-points) and 57 s (132 atoms, 2 k-points) on 16 vCPUs (AMD EPYC).", "Together these used 22 vCPU-hours.", "These runs were for 5 cuts of its faces together."]}}